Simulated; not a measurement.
{"formula": "GeSi", "space_group": "F-43m", "property": "a dopant's or impurity's charge states, levels and formation energy", "of": {"defect": "Mg on Ge's site"}, "series": ["Guests on Ge's site in GeSi (F-43m)", "Mg on Ge's site in different crystals"], "results": {"r²SCAN": {"method": {"name": "r²SCAN supercell at one k-point, searched from several starting structures in PBEsol, corrected for its size, and set against HSE06's band edges, with the energies of the states that are stable or nearly so from a larger supercell of 128 atoms at four k-points", "program": "VASP 6.6.1 for the supercells and the alignment of the band edges, and our DFT code for the host's permittivities, gap in HSE06 and competing phases, with our own scripts for the search, the relaxations and the size correction", "known_error": "As it's run here, against 16 measured levels of s and p elements on a site (12 in Si or Ge), this method was 0.09 eV off on average, or 7% of the gap (34% at worst), where guessing mid-gap is 31% off. That passed our mark. It gave no value for 2 more. The tests of the method as it's run here weren't blind: the calculation, and our rules for which values count, were refined after results on those cases had been seen, though nothing was fitted to them. Formation energies were checked only for 8 interstitial 3d metals in Si, and were 0.43 eV (16%) from measured ones on average, and mostly too low.", "formation_energies": "They are VASP's, all raised by 0.02 eV, which is our DFT code's difference from it on single points at a charge of −1, each with its own elements. That is because VASP's PAW files here are lighter."}, "values": {"host_band_gap_in_HSE06_eV": 1.09, "stable_charges": [0, -1, -2], "transition_levels": [{"charges": "0/-1", "above_valence_band_eV": 0.42, "below_conduction_band_eV": 0.67}, {"charges": "-1/-2", "above_valence_band_eV": 0.76, "below_conduction_band_eV": 0.33}], "formation_energy_with_fermi_level_at_valence_band_top_eV": {"+2": 3.56, "+1": 3.1, "0": 3.08, "-1": 3.5, "-2": 4.26}, "formation_energy_with_fermi_level_in_mid_gap_eV": 2.95, "growth_for_these_energies": {"favours_the_defect": "most", "chemical_potentials_from_elements_at_0_K_eV": {"Mg": -0.53, "Ge": 0.0}, "in_equilibrium_with": ["the phases into which the crystal would decompose, in its place", "elemental Ge", "solid Mg₂Ge from the Materials Project"]}, "unpaired_electrons": {"0": 2, "-1": 1, "-2": 0}}, "bader_charges": {"method": "Bader's partition of r²SCAN's density in our DFT code, on VASP's structures and spins, in units of e. They are usually much smaller than formal charges.", "by_the_cell's_charge": {"0": {"guest": 1.5, "atom_that_it_replaces": -0.34, "nearest_neighbours": [{"element": "Si", "count": 4, "mean_charge": -0.08, "in_the_perfect_crystal": 0.34}]}, "−1": {"guest": 1.51, "atom_that_it_replaces": -0.34, "nearest_neighbours": [{"element": "Si", "count": 4, "mean_charge": -0.05, "in_the_perfect_crystal": 0.34}]}, "−2": {"guest": 1.53, "atom_that_it_replaces": -0.34, "nearest_neighbours": [{"element": "Si", "count": 4, "mean_charge": -0.02, "in_the_perfect_crystal": 0.34}]}}}, "second_code": {"method": "Our DFT code repeated the stable states in r²SCAN as single points on VASP's structures and spins, with its own PAW files and its own energies of the elements. It then searched each for a lower electronic state, with the spin free and the atoms held. The structures, the band edges, any change in a larger supercell and any hydrogen-like estimate are taken from the first calculation, so those aren't checked.", "levels_above_valence_band": {"(0/−1)": {"VASP_eV": 0.42, "dft_eV": 0.43, "difference_as_percent_of_the_gap": 0.5}, "(−1/−2)": {"VASP_eV": 0.76, "dft_eV": 0.76, "difference_as_percent_of_the_gap": -0.5}}, "formation_energy_from_the_elements_in_mid_gap": {"VASP_eV": 2.4, "dft_eV": 2.42, "difference_as_percent": 0.9}, "search_by_charge": {"0": "It found a state 0.09 eV below its first run, with opposed moments and no net spin.", "−1": "It found no state more than 0.05 eV lower.", "−2": "It found no state more than 0.05 eV lower."}}}, "HSE06": {"method": {"name": "HSE06 supercell at one k-point, with the atoms relaxed from where r²SCAN left them after a search in PBEsol, and corrected for its size, with r²SCAN's changes of energy in a larger supercell of 128 atoms at four k-points", "program": "Our DFT code, after the semilocal runs in VASP 6.6.1, with our own scripts for the search, the relaxations and the size correction", "known_error": "As it's run here, against 18 measured levels of s and p elements on a site (13 in Si or Ge), this method was 0.08 eV off on average, or 9% of the gap (36% at worst), and mostly too high, where guessing mid-gap is 32% off. That passed our mark. The tests of the method as it's run here weren't blind: the calculation, and our rules for which values count, were refined after results on those cases had been seen, though nothing was fitted to them."}, "values": {"host_band_gap_eV": 1.09, "stable_charges": [0, -1, -2], "transition_levels": [{"charges": "0/-1", "above_valence_band_eV": 0.45, "below_conduction_band_eV": 0.64}, {"charges": "-1/-2", "above_valence_band_eV": 0.66, "below_conduction_band_eV": 0.43}], "capture_of_a_carrier": {"charge_before": 0, "captures": "electron", "zero_phonon_line_eV": 0.64, "relaxation_energy_eV": 0.12, "mean_phonon_energy_meV": 40, "huang_rhys_factor": 3.0, "classical_barrier_to_nonradiative_capture_eV": 0.59, "emission_peak_if_radiative_eV": 0.52, "emission_width_at_300_K_eV": 0.2}}}, "DD-RSH-CAM": {"method": {"name": "DD-RSH-CAM supercell at one k-point, with the atoms relaxed from where r²SCAN left them after a search in PBEsol, and corrected for its size, with r²SCAN's changes of energy in a larger supercell of 128 atoms at four k-points", "program": "Our DFT code, after the semilocal runs in VASP 6.6.1, with our own scripts for the search, the relaxations and the size correction", "known_error": "As it's run here, against 16 measured levels of s and p elements on a site (13 in Si or Ge), this method was 0.10 eV off on average, or 10% of the gap (42% at worst), and mostly too high, where guessing mid-gap is 31% off. That passed our mark. It gave no value for 2 more. The tests of the method as it's run here weren't blind: the calculation, and our rules for which values count, were refined after results on those cases had been seen, though nothing was fitted to them."}, "values": {"host_band_gap_eV": 1.01, "stable_charges": [0, -1, -2], "transition_levels": [{"charges": "0/-1", "above_valence_band_eV": 0.47, "below_conduction_band_eV": 0.53}, {"charges": "-1/-2", "above_valence_band_eV": 0.66, "below_conduction_band_eV": 0.34}], "capture_of_a_carrier": {"charge_before": 0, "captures": "electron", "zero_phonon_line_eV": 0.53, "relaxation_energy_eV": 0.11, "mean_phonon_energy_meV": 42, "huang_rhys_factor": 2.6, "classical_barrier_to_nonradiative_capture_eV": 0.42, "emission_peak_if_radiative_eV": 0.43, "emission_width_at_300_K_eV": 0.19}}}}, "formation_energy_from_the_elements_in_mid_gap": {"about": "The guest comes from its element at 0 K, and any atom that it replaces returns to its own, so no compound limits their chemical potentials. The Fermi level is in the middle of HSE06's gap, and each method has its own lowest charge there. The elements have r²SCAN's structures and magnetic orders in each method, but for weak moments and moves worth under 0.05 eV, and any change that r²SCAN found in a larger supercell is added in each. Unless it's noted otherwise, the r²SCAN and rev-vdW-DF2 values are VASP's, shifted by our DFT code's difference from it on single points in r²SCAN. The HSE06 value comes from the same code and supercells as its levels, with no dispersion forces. The rev-vdW-DF2 value comes from single points in VASP on r²SCAN's structures and spins, at each charge within 0.5 eV of the lowest in r²SCAN. HSE06's and rev-vdW-DF2's formation energies haven't been checked against measurements.", "r²SCAN": {"program": "VASP, shifted towards our DFT code", "charge": -1, "energy_eV": 2.42}, "HSE06": {"program": "our DFT code", "charge": -1, "energy_eV": 2.58, "by_charge_with_fermi_level_at_valence_band_top_eV": {"0": 2.67, "−1": 3.12, "−2": 3.78}}, "rev-vdW-DF2": {"program": "VASP, shifted towards our DFT code", "charge": -1, "energy_eV": 2.19}, "agreement": {"on_the_sign": "they agree", "spread_eV": 0.39, "spread_as_percent_of_the_mean_size": 16}}, "explaining_quantities": {"about": "These are for the first supercell, and the charges that came out stable, except those whose energy is only an estimate. Each functional relaxes from the last one's structure, and stops once it's predicted to gain under 8 meV more (16 in r²SCAN, after its first step), so distances may be a few hundredths of an Å off its own minimum, or still the last one's. One k-point can split bonds that should be equal, by as much as 6% for a soft centre in a narrow gap, and so a splitting of that size doesn't show a real distortion. A guest's move off its site may be false too. Orbitals are Kohn–Sham ones at the supercell's one k-point, which misses the band edges, and count from that functional's own valence-band top with no correction for the cell's charge, so they aren't transition levels. The nearest atoms needn't all be bonded.", "host_band_edges_on_r²SCAN's_structure_with_the_mean_potentials_aligned": {"r²SCAN": {"valence_band_top_eV": 0.0, "conduction_band_bottom_eV": 0.78}, "HSE06": {"valence_band_top_eV": -0.21, "conduction_band_bottom_eV": 0.89}}, "host_static_permittivity_in_r²SCAN_principal_values": [13.0, 13.0, 13.0], "r²SCAN": {"moments_and_shares": "within VASP's atomic spheres", "nearest_atoms_of_the_replaced_atom_Å": {"Si": [2.4, 2.4, 2.41, 2.4]}, "by_charge": {"0": {"no_atom_moved_in_this_functional": true, "nearest_atoms_Å": {"Si": [2.5, 2.53, 2.55, 2.55]}, "largest_move_of_a_host_atom_Å": 0.24, "the_cell's_moment_μB": 2, "moment_on_the_guest_μB": 0.06, "highest_filled_orbital": {"eV": 0.04, "percent_on_the_guest": 2}, "lowest_empty_orbital": {"eV": 0.11, "percent_on_the_guest": 7}}, "-1": {"no_atom_moved_in_this_functional": true, "nearest_atoms_Å": {"Si": [2.46, 2.46, 2.5, 2.5]}, "guest_off_its_site_Å": 0.14, "largest_move_of_a_host_atom_Å": 0.19, "the_cell's_moment_μB": 1, "moment_on_the_guest_μB": 0.03, "highest_filled_orbital": {"eV": 0.14, "percent_on_the_guest": 3}, "lowest_empty_orbital": {"eV": 0.5, "percent_on_the_guest": 5}}, "-2": {"no_atom_moved_in_this_functional": true, "nearest_atoms_Å": {"Si": [2.44, 2.44, 2.45, 2.45]}, "guest_off_its_site_Å": 0.1, "largest_move_of_a_host_atom_Å": 0.11, "the_cell's_moment_μB": 0, "highest_filled_orbital": {"eV": 0.34, "percent_on_the_guest": 5}, "lowest_empty_orbital": {"eV": 1.25, "percent_on_the_guest": 0}}}}, "HSE06": {"moments_and_shares": "Hirshfeld's and Voronoi's, in our DFT code", "nearest_atoms_of_the_replaced_atom_Å": {"Si": [2.4, 2.4, 2.41, 2.4]}, "by_charge": {"0": {"nearest_atoms_Å": {"Si": [2.47, 2.47, 2.61, 2.61]}, "largest_move_of_a_host_atom_Å": 0.28, "the_cell's_moment_μB": 0, "highest_filled_orbital": {"eV": -0.13, "percent_on_the_guest": 11}, "lowest_empty_orbital": {"eV": 0.65, "percent_on_the_guest": 10}}, "-1": {"nearest_atoms_Å": {"Si": [2.47, 2.47, 2.52, 2.53]}, "guest_off_its_site_Å": 0.11, "largest_move_of_a_host_atom_Å": 0.2, "the_cell's_moment_μB": 1, "moment_on_the_guest_μB": 0.1, "highest_filled_orbital": {"eV": 0.07, "percent_on_the_guest": 7}, "lowest_empty_orbital": {"eV": 0.81, "percent_on_the_guest": 11}}, "-2": {"nearest_atoms_Å": {"Si": [2.44, 2.45, 2.46, 2.47]}, "guest_off_its_site_Å": 0.09, "largest_move_of_a_host_atom_Å": 0.1, "the_cell's_moment_μB": 0, "highest_filled_orbital": {"eV": 0.28, "percent_on_the_guest": 10}, "lowest_empty_orbital": {"eV": 1.59, "percent_on_the_guest": 1}}}}, "DD-RSH-CAM": {"moments_and_shares": "Hirshfeld's and Voronoi's, in our DFT code", "nearest_atoms_of_the_replaced_atom_Å": {"Si": [2.4, 2.4, 2.41, 2.4]}, "by_charge": {"0": {"nearest_atoms_Å": {"Si": [2.45, 2.46, 2.59, 2.59]}, "largest_move_of_a_host_atom_Å": 0.27, "the_cell's_moment_μB": 0, "highest_filled_orbital": {"eV": -0.1, "percent_on_the_guest": 13}, "lowest_empty_orbital": {"eV": 0.62, "percent_on_the_guest": 9}}, "-1": {"no_atom_moved_in_this_functional": true, "nearest_atoms_Å": {"Si": [2.46, 2.46, 2.5, 2.5]}, "guest_off_its_site_Å": 0.14, "largest_move_of_a_host_atom_Å": 0.19, "the_cell's_moment_μB": 1, "moment_on_the_guest_μB": 0.1, "highest_filled_orbital": {"eV": 0.09, "percent_on_the_guest": 7}, "lowest_empty_orbital": {"eV": 0.77, "percent_on_the_guest": 10}}, "-2": {"no_atom_moved_in_this_functional": true, "nearest_atoms_Å": {"Si": [2.44, 2.44, 2.45, 2.45]}, "guest_off_its_site_Å": 0.1, "largest_move_of_a_host_atom_Å": 0.11, "the_cell's_moment_μB": 0, "highest_filled_orbital": {"eV": 0.28, "percent_on_the_guest": 9}, "lowest_empty_orbital": {"eV": 1.49, "percent_on_the_guest": 1}}}}}, "structure": {"host": {"relaxed_in": "r²SCAN", "relaxed_by": "our DFT code", "cell": {"a": 5.547}, "sites": [["Ge", "4a", 0, 0, 0], ["Si", "4c", 0.25, 0.25, 0.25]], "starting_structure": "a calculated one from the Materials Project"}, "defect_in_r²SCAN": {"supercell_vectors_Å": [[-8.32, 0.0, 8.32], [0.0, 8.32, 8.32], [-8.32, 8.32, 0.0]], "the_16_nearest_atoms_from_the_guest_by_charge_Å": {"0": [["Si", -1.4, 1.53, -1.41], ["Si", 1.41, 1.56, 1.41], ["Si", -1.53, -1.38, 1.51], ["Si", 1.51, -1.37, -1.53], ["Ge", 0.01, -2.64, 2.79], ["Ge", 2.8, -2.65, 0.0], ["Ge", -2.82, -2.64, -0.04], ["Ge", -0.03, -2.64, -2.82], ["Ge", 2.77, 0.18, 2.77], ["Ge", -2.78, 0.19, -2.79], ["Ge", -2.81, 0.18, 2.78], ["Ge", 2.78, 0.18, -2.81], ["Ge", -0.01, 2.92, 2.74], ["Ge", 2.75, 2.92, -0.02], ["Ge", -2.77, 2.91, -0.04], ["Ge", -0.03, 2.91, -2.78]], "-1": [["Si", -1.36, 1.53, -1.37], ["Si", 1.37, 1.53, 1.36], ["Si", 1.48, -1.36, -1.48], ["Si", -1.48, -1.37, 1.48], ["Ge", 0.01, -2.65, 2.8], ["Ge", -2.8, -2.66, -0.01], ["Ge", 2.81, -2.65, -0.01], ["Ge", 0.01, -2.66, -2.81], ["Ge", -2.75, 0.2, -2.76], ["Ge", 2.77, 0.2, 2.75], ["Ge", -2.77, 0.16, 2.77], ["Ge", 2.78, 0.16, -2.78], ["Ge", -2.75, 2.91, -0.04], ["Ge", 0.04, 2.91, 2.75], ["Ge", -0.02, 2.91, -2.76], ["Ge", 2.77, 2.91, 0.02]], "-2": [["Si", -1.47, -1.32, 1.43], ["Si", 1.44, -1.32, -1.47], ["Si", 1.37, 1.51, 1.36], ["Si", -1.37, 1.49, -1.39], ["Ge", -0.04, -2.68, 2.76], ["Ge", 2.78, -2.68, -0.06], ["Ge", -2.79, -2.69, 0.01], ["Ge", 0.03, -2.68, -2.8], ["Ge", 2.75, 0.15, 2.74], ["Ge", -2.76, 0.15, -2.77], ["Ge", -2.8, 0.08, 2.78], ["Ge", 2.78, 0.08, -2.81], ["Ge", 0.03, 2.86, 2.75], ["Ge", -2.77, 2.86, -0.05], ["Ge", 2.77, 2.86, 0.01], ["Ge", -0.04, 2.86, -2.78]]}}}, "notes": {"on all the methods": ["Charges from +2 to −2 were calculated, in a supercell of 54 atoms whose images lie 11.8 Å apart. There, at one mean-value k-point, away from Γ, VASP relaxed 46 defect structures with PBEsol, and then, with r²SCAN, the best at each charge that the defect held. A relaxation stops, often at its first step in the second functional, once it is predicted to gain under 4 meV more in the first or 8 meV in the second (16 after its first step), and that gain is counted. One that runs out of steps may have up to 50 meV left. The size correction (after Kumagai and Oba) uses a static permittivity of 13.0. Of the structures in PBEsol, 32 began from random distortions, at charges of +1, 0, −1 and −2. Where PBEsol left other forms near the best there, the lowest few were relaxed in r²SCAN too. That stage found no clearly lower state that is counted.", "Only the nearest neighbours are listed, so longer bonds may be left out.", "Every value leaves out spin–orbit coupling, which in r²SCAN narrows the host's gap by 0.06 eV (7%).", "The host was relaxed with its symmetry kept. On a coarser k-mesh that both codes took, VASP's gap with the supercell's PAW files differs from our DFT code's in HSE06 by +0.009 eV (+0.9%), and in DD-RSH-CAM by +0.058 eV (+5.8%). The conduction-band bottom is set by our DFT code's gap, so depths below it from VASP's cells would change by as much against VASP's own.", "DD-RSH-CAM's share of exact exchange comes from the electronic permittivity in r²SCAN, and wasn't made self-consistent. Fitted to the screening in the random-phase approximation on r²SCAN's bands, its inverse range is 1.22 Å⁻¹.", "The search can still miss a lower structure. In 91 settled defects of a random sample, twelve further random starting structures at each charge that they held lowered the least energy at some Fermi level by over 0.1 eV in 11, in r²SCAN's first supercell. The median of those falls was 0.4 eV (17% of the gap), and the largest 1.9 eV. Counting unstable charges too, 27 of 424 states fell by over 0.1 eV. This record's values include no such further random structures.", "To scale any error here, 0.1 eV is 9.1% of this crystal's gap in HSE06. The tests and other runs of ours that the methods' notes cite mostly used earlier builds of the programs."], "on r²SCAN": ["At a charge of 0, r²SCAN in our DFT code has a state with opposed moments and no net spin that lies 0.09 eV lower on the same structure. It has a carrier in a wide orbital, which that functional's narrow gap favours, so it may be false.", "Aligned by the mean electrostatic potential, HSE06's valence-band top lies 0.21 eV below r²SCAN's, and its conduction-band bottom 0.11 eV above r²SCAN's, whose gap is 0.78 eV with the supercell's settings. Unless it is said below, a deep level stays put while those edges move, so its depth changes by that edge's shift.", "With r²SCAN, VASP also relaxed the states that are stable or nearly so in a larger supercell, of 128 atoms whose images lie 15.7 Å apart, and corrected them likewise. That changed their energies by +0.13 eV at +1, +0.07 eV at 0, +0.10 eV at −1 and −0.09 eV at −2. In that cell they and the perfect crystal were last relaxed with four k-points in place of one, which by itself changed their energies by up to 0.06 eV, except that a state with a trapped or a widely spread carrier kept one, and takes that change from a state without it. The results include those changes, while the structures and the relaxation that follows a capture are the first cell's. Any other charge takes the change of the nearest one that was repeated. Counting from the valence-band top, the first cell alone gave (0/−1) at 0.39 eV; (−1/−2) at 0.95 eV. A still larger cell might move (−1/−2) and the formation energy by up to as much again, either way.", "Where one more hole or electron leaves the structure and the other spins much as they were, the number of such carriers that are taken to move with their band edge grows by at most one, and beyond the stable charges it doesn't fall. ", "No positive state was found to be stable in the gap (though the crossing (+1/0) lies only 0.02 eV inside the valence band).", "At a charge of −2, it has 4 Si at 2.45 Å, where Ge had 4 Si at 2.40 Å. At a charge of −1, with one unpaired electron and 38% of the atoms' spin on two Si, it has 4 Si at 2.46 to 2.50 Å, where Ge had 4 Si at 2.40 Å. At a charge of 0, with two unpaired electrons and 46% of the atoms' spin on three Si and one Mg, it has 4 Si at 2.50 to 2.55 Å, where Ge had 4 Si at 2.40 Å.", "These energies put the crystal 14 meV per atom above its competing phases of other formulas, which is within the functional's error, so it is taken as level with them, which narrows the chemical potentials' range or fixes them.", "At a charge of 0 the defect can capture an electron from the conduction-band bottom, which frees 0.67 eV. The atoms then move, by 1.1 amu^½ Å in mass-weighted distance, and give 0.09 eV to phonons, so the emission peaks at 0.57 eV. By the forces that set off that motion, the phonons' mean energy is 37 meV, and so the Huang–Rhys factor is 2.5. That makes the band 0.14 eV wide at half its height in the cold, and 0.18 eV at 300 K. The two states' parabolas cross 0.87 eV up, which is the classical barrier to capture without light. Any error in HSE06's gap passes into these energies. Stiff modes rule the phonons' mean energy, so the Huang–Rhys factor is a lower bound. In our tests of an earlier version of this method in GaN, emission peaks were 0.15 to 0.9 eV too low, or 4 to 26% of its gap.", "At a charge of +2 and +1, where it isn't stable, the last carriers may be the band's own, which only so small a cell holds near the defect.", "The chemical potentials rest on energies at 0 K in r²SCAN, by our DFT code, of the elements, the host and any competing phases, each relaxed within its symmetry and searched for lower magnetic states in small cells. Those phases were picked from lists of known and predicted crystals by earlier calculations and learned potentials' estimates, so one may have been missed. Unmeasured cells that seem to be only the host with a little of the guest weren't counted."], "on HSE06": ["Our DFT code then relaxed the perfect cell and five of the defect's structures in HSE06, on the same lattice. The perfect cell's atoms hardly moved. The valence-band top is the perfect cell's highest level, moved by HSE06's step from its k-point to the true top, and the gap of 1.1 eV is HSE06's by our DFT code.", "At each structure's end our DFT code searched for a lower electronic state, with the net spin free. The atoms were held in that search, so it can miss a state that is lower only once they have moved. At a charge of 0 the state that counts is that search's, with opposed moments and no net spin, and lies 0.07 eV below the state with two unpaired electrons from which the search began, which is part of its gain on relaxing.", "With r²SCAN, VASP also relaxed the states that are stable or nearly so in a larger supercell, of 128 atoms whose images lie 15.7 Å apart, and corrected them likewise. That changed their energies by +0.13 eV at +1, +0.07 eV at 0, +0.10 eV at −1 and −0.09 eV at −2. In that cell they and the perfect crystal were last relaxed with four k-points in place of one, which by itself changed their energies by up to 0.06 eV, except that a state with a trapped or a widely spread carrier kept one, and takes that change from a state without it. HSE06 wasn't run in that cell, and its energies at those charges are given the same changes. A still larger cell might move a level by up to as much again, either way. Any other charge takes the change of the nearest one that was repeated.", "As the Fermi level rises through the gap, the defect's charge goes from 0 to −1, then −2. (0/−1) lies 0.45 eV above the valence-band top and 0.64 eV below the conduction-band bottom. (−1/−2) lies 0.66 eV above the valence-band top and 0.43 eV below the conduction-band bottom. No positive state was found to be stable in the gap (though the crossing (+1/0) lies only 0.03 eV inside the valence band).", "Counting from the valence-band top, the study from r²SCAN's energies, in the same gap, has (0/−1) at 0.42 eV; (−1/−2) at 0.76 eV.", "At a charge of −2, it has 4 Si at 2.45 Å, where Ge had 4 Si at 2.40 Å. At a charge of −1, with one unpaired electron and 51% of the atoms' spin on two Si and one Mg, it has 4 Si at 2.47 to 2.53 Å, where Ge had 4 Si at 2.40 Å. At a charge of 0, it has 4 Si at 2.47 to 2.61 Å, where Ge had 4 Si at 2.40 Å.", "The defect's own relaxation in HSE06 gained 0.03 eV at +2, 0.02 eV at +1, 0.08 eV at 0, 0.01 eV at −1 and 0.00 eV at −2.", "At a charge of 0 the defect can capture an electron from the conduction-band bottom, which frees 0.64 eV. The atoms then move, by 1.0 amu^½ Å in mass-weighted distance, and give 0.12 eV to phonons, so the emission peaks at 0.52 eV. By the forces that set off that motion, the phonons' mean energy is 40 meV, and so the Huang–Rhys factor is 3.0. That makes the band 0.16 eV wide at half its height in the cold, and 0.20 eV at 300 K. The two states' parabolas cross 0.59 eV up, which is the classical barrier to capture without light. Any error in HSE06's gap passes into these energies. Stiff modes rule the phonons' mean energy, so the Huang–Rhys factor is a lower bound. This hybrid's light, as it's calculated here, wasn't checked against measurement. This capture's relaxation rests on one k-point in the first supercell, and has no usable check on more. ", "The charge −1 is stable by only 0.11 eV, which is within this method's error, so it may not be stable at all."], "on DD-RSH-CAM": ["Our DFT code then relaxed the perfect cell and five of the defect's structures in DD-RSH-CAM, on the same lattice. The perfect cell's atoms hardly moved. The valence-band top is the perfect cell's highest level, moved by DD-RSH-CAM's step from its k-point to the true top, and the gap of 1.0 eV is DD-RSH-CAM's by our DFT code. DD-RSH-CAM's share of exact exchange falls from 100% at short range to 8% at long range, which is the inverse of the crystal's electronic permittivity, and is half way between at 0.4 Å.", "At each structure's end our DFT code searched for a lower electronic state, with the net spin free. The atoms were held in that search, so it can miss a state that is lower only once they have moved. At a charge of 0 the state that counts is that search's, with opposed moments and no net spin, and lies 0.12 eV below the state with two unpaired electrons from which the search began, which is part of its gain on relaxing.", "With r²SCAN, VASP also relaxed the states that are stable or nearly so in a larger supercell, of 128 atoms whose images lie 15.7 Å apart, and corrected them likewise. That changed their energies by +0.13 eV at +1, +0.07 eV at 0, +0.10 eV at −1 and −0.09 eV at −2. In that cell they and the perfect crystal were last relaxed with four k-points in place of one, which by itself changed their energies by up to 0.06 eV, except that a state with a trapped or a widely spread carrier kept one, and takes that change from a state without it. DD-RSH-CAM wasn't run in that cell, and its energies at those charges are given the same changes. A still larger cell might move a level by up to as much again, either way. Any other charge takes the change of the nearest one that was repeated.", "As the Fermi level rises through the gap, the defect's charge goes from 0 to −1, then −2. (0/−1) lies 0.47 eV above the valence-band top and 0.53 eV below the conduction-band bottom. (−1/−2) lies 0.66 eV above the valence-band top and 0.34 eV below the conduction-band bottom. No positive state was found to be stable in the gap (though the crossing (+1/0) lies only 0.03 eV inside the valence band).", "Counting from the valence-band top, the study from r²SCAN's energies, in HSE06's gap of 1.1 eV, has (0/−1) at 0.42 eV; (−1/−2) at 0.76 eV. That puts (0/−1) 0.67 eV and (−1/−2) 0.33 eV below HSE06's conduction-band bottom.", "At a charge of −2, it has 4 Si at 2.45 Å, where Ge had 4 Si at 2.40 Å. At a charge of −1, with one unpaired electron and 48% of the atoms' spin on two Si and one Mg, it has 4 Si at 2.46 to 2.50 Å, where Ge had 4 Si at 2.40 Å. At a charge of 0, it has 4 Si at 2.45 to 2.59 Å, where Ge had 4 Si at 2.40 Å.", "The defect's own relaxation in DD-RSH-CAM gained 0.01 eV at +2, 0.01 eV at +1, 0.13 eV at 0, 0.00 eV at −1 and 0.00 eV at −2.", "At a charge of 0 the defect can capture an electron from the conduction-band bottom, which frees 0.53 eV. The atoms then move, by 1.1 amu^½ Å in mass-weighted distance, and give 0.11 eV to phonons, so the emission peaks at 0.43 eV. By the forces that set off that motion, the phonons' mean energy is 42 meV, and so the Huang–Rhys factor is 2.6. That makes the band 0.16 eV wide at half its height in the cold, and 0.19 eV at 300 K. The two states' parabolas cross 0.42 eV up, which is the classical barrier to capture without light. Any error in DD-RSH-CAM's gap passes into these energies. Stiff modes rule the phonons' mean energy, so the Huang–Rhys factor is a lower bound. This hybrid's light, as it's calculated here, wasn't checked against measurement. This capture's relaxation rests on one k-point in the first supercell, and has no usable check on more. ", "The charge −1 is stable by only 0.10 eV, which is within this method's error, so it may not be stable at all."]}, "run_times": ["HSE06 single point, with a search for lower states, in our DFT code (54 atoms): 113 s on 8 vCPUs (AMD EPYC).", "HSE06 relaxation, with a search for lower states, in our DFT code (54 atoms): 66 s on 8 vCPUs (AMD EPYC).", "HSE06 band edges of the host in our DFT code (2 atoms): 5 s on 16 vCPUs (AMD EPYC).", "HSE06 relaxation, with a search for lower states, in our DFT code, 5 runs (54 atoms): 15 to 33 s each on one H200.", "DD-RSH-CAM single point, with a search for lower states, in our DFT code (54 atoms): 104 s on 8 vCPUs (AMD EPYC).", "DD-RSH-CAM relaxation, with a search for lower states, in our DFT code (54 atoms): 64 s on 8 vCPUs (AMD EPYC).", "DD-RSH-CAM band edges of the host in our DFT code (2 atoms): 7 s on 16 vCPUs (AMD EPYC).", "DD-RSH-CAM relaxation, with a search for lower states, in our DFT code, 4 runs (54 atoms): 17 to 56 s each on one H200.", "DD-RSH-CAM relaxation, with a search for lower states, in our DFT code (54 atoms): 16 s on one H100.", "HSE06 single point, with a search for lower states, in our DFT code (54 atoms): 10 s on one H200.", "DD-RSH-CAM single point, with a search for lower states, in our DFT code (54 atoms): 25 s on one H200.", "HSE06 single point of a reference in our DFT code, 2 runs (2 atoms): 16 to 17 s each on 8 vCPUs (AMD EPYC).", "r²SCAN single point, with a search for lower states, in our DFT code, 4 runs (54 atoms): 34 to 252 s each on 8 vCPUs (AMD EPYC, Intel Xeon).", "r²SCAN single point of a reference in our DFT code, 2 runs (2 atoms): 4 to 6 s each on 8 vCPUs (AMD EPYC, Intel Xeon)."]}